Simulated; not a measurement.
{"formula": "Tl3CeSm2S6", "space_group": "C2/m", "property": "effective masses", "method": {"name": "r²SCAN+rVV10 without spin–orbit coupling or phonons, as the bare bands' conductivity masses, averaged over each edge's carriers at 300 K", "program": "Our DFT code and BoltzTraP2 26.3.1"}, "notes": ["A carrier's mass is the harmonic mean over directions.", "The distance to the next band is the least at one k-point, among the states within 0.1 eV of the edge.", "A density-of-states mass is that of one band with both spins which would hold as many carriers.", "Spin–orbit coupling on its heavy atoms can change the masses markedly.", "Real 4f levels, which are left out, can lie within the gap, and then take the place of a band edge.", "The moments are held in their order, which a real crystal may have lost at 300 K. Another order, even of nearly the same energy, can halve or double a heavy mass.", "Values are capped at 50 mₑ. A heavier mass is only rough, and the interpolation's noise can make it far too light.", "Coordinates of k are in the reciprocal axes of the conventional cell.", "The remaining notes are on the crystal's structure and ground state.", "Sm is calculated as trivalent, with its 4f electrons held in the core, so their moment and levels are left out. Its PAW file is pslibrary's, regenerated with an added f projector that was set by agreement with VASP.", "r²SCAN leaves the 4f electron of trivalent Ce at the Fermi level, which can make an insulator a metal. A partly filled 4f shell has several states in r²SCAN, and a calculation can end in one that is up to 0.1 eV per atom above the lowest. Sm's empty 4f level may really lie below the conduction band, and narrow the gap.", "The ground state leaves out spin–orbit coupling, which may narrow or close its gap.", "r²SCAN+rVV10 can choose the wrong magnetic order, or give one to a crystal that really has none."], "caution": "Some of these results are doubtful; see the notes after them.", "structure": {"cell": {"a": 7.137, "b": 12.357, "c": 7.793, "beta": 107.76}, "sites": [["Tl", "2a", 0, 0, 0], ["Tl", "4g", 0, 0.3338, 0], ["Ce", "2d", 0, 0.5, 0.5], ["Sm", "4h", 0, 0.1666, 0.5], ["S", "4i", 0.2301, 0, 0.7044], ["S", "8j", 0.2376, 0.3309, 0.7056]], "relaxed_in": "r²SCAN+rVV10", "starting_structure": "a calculated one from the Alexandria database"}, "values": {"electron_mass_mₑ": 5.5, "electron_masses_by_direction_mₑ": {"at 19° from [101]": 3.8, "at 14° from [10−1]": 5.8, "along b": 9.1}, "electron_density_of_states_mass_mₑ": 5.4, "effective_density_of_conduction_states_at_300_K_per_cm3": 3.2e+20, "conduction_bottom_at": "near k = (0.56, 0.28, −0.51)", "distance_to_the_next_conduction_band_of_its_spin_eV": 0.0, "distance_to_the_conduction_bottom_of_the_other_spin_eV": 0.17, "hole_mass_mₑ": "over 50", "hole_masses_by_direction_mₑ": {"at 7° from the normal to the bc plane": "over 50", "along b": "over 50", "at 7° from c": "over 50"}, "hole_density_of_states_mass_mₑ": 20, "effective_density_of_valence_states_at_300_K_per_cm3": 2.2e+21, "valence_top_at": "zone-boundary point k = (0, 0, 0.5)", "distance_to_the_next_valence_band_of_its_spin_eV": 0.94, "distance_to_the_valence_top_of_the_other_spin_eV": 0.91}, "ground_state": {"method": "r²SCAN+rVV10", "program": "our DFT code", "energy_above_hull_meV_per_atom": 0, "magnetic_order_without_the_4f_moments_of_Sm": "ferromagnetic", "kind_of_order_is_decided_in_this_method": false}, "notes_on_the_results": {"notes": ["Holes, whose edge lies at the zone-boundary point k = (0, 0, 0.5): 530 mₑ at 7° from the normal to the bc plane, 600 along b and 1400 at 7° from c, with a harmonic mean of 710. Their density-of-states mass, that of one band with both spins which would hold as many carriers as all their valleys do, is 19.8 mₑ. At the edge's own wavevector, the next band of its spin lies 0.94 eV lower. Among the states within 0.1 eV of the edge, that vertical distance is no smaller. The other spin's edge lies about 0.91 eV lower.", "HSE06 puts the conduction bottom at zone-boundary point k = (0.5, 0.5, −0.5), so the electrons' masses may differ from these.", "HSE06 puts the valence top in the other spin, so the holes' masses may differ from these.", "The gap of these bands, 0.90 eV, is well under HSE06's, 2.31, so their edges may be other states than the real ones, or have other shapes.", "The conduction band may be cerium's 4f, which r²SCAN misplaces.", "The remaining notes are on the crystal's structure and ground state.", "The magnetic order is undecided, since the lowest states are too close to rank with confidence.", "A further run in VASP shows that spin–orbit coupling may open, close or invert a gap in the ground state.", "Beside the open 4f shell of trivalent Ce, the gap in r²SCAN+rVV10 usually opens at the 4f levels, and one of this size was typically a third of HSE06's in our tests."], "on_the_method": {"known_error": "We have no test on magnets or on bands as narrow as its electrons' and holes', whose masses depend strongly on the functional, and whose real carriers often hop as small polarons."}}, "run_times": {"this_property": ["Our DFT code, r²SCAN+rVV10 single point with band energies, 7 runs (12 atoms, 160 k-points, spin-polarised): from 80 s (bands at 55 k-points) to 3.4 min (bands at 1 k-point) on 16 vCPUs (Intel Xeon), summing to 15 min.", "BoltzTraP2, band interpolation and Boltzmann transport (12 atoms, 10 bands, 579 irreducible k-points): 31 s on 4 vCPUs (AMD EPYC).", "Together these used 4.1 vCPU-hours."]}}